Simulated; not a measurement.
{"material": "Pm-3m CoGa(110) on I4/mcm Cr₅B₃(101)", "family": "joints between two conductors", "design": {"substrate": "Cr5B3", "film": "CoGa", "fit": 1}, "method": "One abrupt interface between two stoichiometric slabs in vacuum, at 0 K, with the film strained to the substrate. Indices are on the axes of each space group's standard setting. Each crystal was relaxed beforehand in r²SCAN+rVV10 in VASP. The learned potential PET-MAD ranked its faces and endings, and with D3 chose the arrangement, and but for magnetic metals and some other magnets set the film's thinning and inner displacements and each slab's far face, which DFT holds as they are. r²SCAN+rVV10 in our DFT code (PAW, 480 eV, dipole correction) relaxed up to 6 Å on each side of the interface, and the same atoms of each slab alone, for up to three pairs of endings. The values are those of the pair with the highest work of separation less the cost of its two cuts, which is the potential's less what the bare slabs gain in DFT.", "check_against_measurements": {"summary": "The works were compared with published values for 30 pairs. The 6 pairs of solid elements, whose values rest on estimated surface energies, were 0.27 J/m² off (root mean square), but the 24 of a metal on a carbide, nitride or boride, mostly measured as liquid drops and then raised by 28% (the median by which the solid metals' calculated surface energies exceed their liquids' measured surface tensions), were 1.3 J/m² too high on average, and their differences hardly beat predicting none (1.15 against 1.26 J/m²). The work functions of 41 faces, nearly all of elements, were 0.31 eV off, and 0.11 eV too low on average. Works between other compounds, and the distance, are unchecked. About a fifth of the library was added after this comparison: most of its magnets, ordered alloys and semimetals, every crystal of over 24 atoms, and those with Pr, Nd or a noble gas.", "properties": {"work of separation": {"bar": "missed, with an error in a change of 1.18 J/m², against a bar of 0.45 and 1.44 for predicting no change", "least_change_taken_as_resolved": "1.45 J/m²"}, "contact potential": {"bar": "missed, with an error in a change of 0.41 eV, against a bar of 0.30 and 0.82 for predicting no change", "least_change_taken_as_resolved": "0.45 eV"}}}, "warnings": ["CoGa is taken to have no magnetic order, and so has no spin here, whether or not r²SCAN would give it a moment.", "Nothing tests how far the two crystals would react in time, or whether this interface could be grown. Other faces, endings or oxygen contents can give very different values."], "caution": "Some of these results are doubtful; see the notes after them.", "substrate": {"formula": "Cr5B3", "space_group": "I4/mcm", "lattice_lengths_A": [5.404, 5.404, 9.836], "face": "(101)", "cells_in_the_ending": 1, "outer_planes_before_relaxing": "B, Cr₃ at 0.6 Å, B at 1.1 Å, Cr at 1.4 Å", "on_the_relaxed_bare_face": "each element's outermost atom lies at a depth of 0.0 Å for B and 0.6 Å for Cr", "bare_work_function_eV": 4.86}, "film": {"formula": "CoGa", "space_group": "Pm-3m", "lattice_lengths_A": [2.836, 2.836, 2.836], "face": "(110)", "cells_in_the_ending": 1, "outer_planes_before_relaxing": "CoGa, CoGa at 2.0 Å", "on_the_relaxed_bare_face": "each element's outermost atom lies at a depth of 0.0 Å for Ga and 0.3 Å for Co", "note": "The lattice lengths are the unstrained crystal's, and the bare levels the strained film's.", "bare_work_function_eV": 5.01}, "fit": "8 cells of CoGa(110) on 3 of Cr₅B₃(101), with [1-1-1] along [1-3-1], in 91.0 Å² and 216 atoms; the film is strained by +1.1% and −1.1% in the plane and +0.3% along its normal", "values": {"work_of_separation_J_per_m2": 4.22, "shortest_distance_across_A": 1.95, "contact_potential_eV": 0.15}, "standard_errors": {}, "definitions": {"work_of_separation_J_per_m2": "The energy to part the interface into two relaxed slabs, with the film still strained.", "shortest_distance_across_A": "The shortest distance between an atom of the substrate and one of the film.", "contact_potential_eV": "The film's work function less the substrate's, on the bare faces that join."}, "search": ["the learned potential PET-MAD, with D3's dispersion, relaxed 30 placings of 3 pairs of endings, and has a work of separation of 4.49 J/m² for this one", "Cr₅B₃ ends, before relaxing and in one cell of its face, in B, Cr₃ at 0.6 Å, B at 1.1 Å, Cr at 1.4 Å", "CoGa ends, before relaxing and in one cell of its face, in CoGa, CoGa at 2.0 Å"], "other_endings": ["in the same DFT with Cr₅B₃ ending in B, Cr at 0.3 Å, B at 0.6 Å, Cr₃ at 1.2 Å, which ranks 0.19 J/m² behind: contact potential +0.15 eV and work of separation 4.02 J/m², with a bare work function of 4.86 eV for Cr₅B₃ and Co–B nearest across (its joined cell's furthest atom, of Co, moved 1.57 Å; less sure, for a rearranged joined cell)", "in the same DFT with Cr₅B₃ ending in Cr, B at 0.3 Å, Cr₃ at 0.9 Å, B at 1.4 Å, which ranks 0.22 J/m² behind: contact potential +0.48 eV and work of separation 3.98 J/m², with a bare work function of 4.53 eV for Cr₅B₃ and Co–B nearest across (its joined cell's furthest atom, of Co, moved 1.36 Å; less sure, for a rearranged joined cell)"], "bonding": "shortest distance across 1.95 Å (Co–B, the film's atom first); contacts within 1.17 times their covalent radii and 0.7 Å of both atoms' shortest: Co–B 7.7 per nm² at 1.95–2.40 Å, Ga–B 3.3 per nm² at 2.16–2.34 Å, Co–Cr 9.9 per nm² at 2.26–2.92 Å, Ga–Cr 22.0 per nm² at 2.40–3.05 Å", "structure": {"cell_A": [[8.107, 5.611, 0.0], [-8.107, 5.611, 0.0], [0.0, 0.0, 36.0]], "symbols": "Cr B Cr B Cr Cr Cr B Cr B Cr B Cr Cr Cr B Cr B Cr B Cr Cr Cr B Cr B Cr B Cr Cr Cr B Cr B Cr B Cr Cr Cr B Cr B Cr B Cr Cr Cr B Cr B Cr B Cr Cr Cr B Cr B Cr B Cr Cr Cr B Cr B Cr B Cr Cr Cr B Cr B Cr B Cr Cr Cr B Cr B Cr B Cr Cr Cr B Cr B Cr B Cr Cr Cr B Cr B Cr B Cr Cr Cr B Cr B Cr B Cr Cr Cr B Cr B Cr B Cr Cr Cr B Co Ga Co Ga Co Ga Co Ga Co Ga Co Ga Co Ga Co Ga Co Ga Co Ga Co Ga Co Ga Co Ga Co Ga Co Ga Co Ga Co Ga Co Ga Co Ga Co Ga Co Ga Co Ga Co Ga Co Ga Co Ga Co Ga Co Ga Co Ga Co Ga Co Ga Co Ga Co Ga Co Ga Co Ga Co Ga Co Ga Co Ga Co Ga Co Ga Co Ga Co Ga Co Ga Co Ga Co Ga Co Ga Co Ga Co Ga Co Ga", "substrate_atoms": 120, "positions_from_the_learned_potential_A": [[-1.7, 7.03, 6.53], [0.01, 8.16, 6.87], [-4.35, 3.88, 7.13], [2.1, 5.75, 7.25], [0.89, 9.93, 7.75], [0.0, 6.1, 7.71], [1.8, 7.76, 7.98], [-2.05, 6.33, 8.41], [-0.96, 8.22, 8.79], [-5.43, 3.93, 9.02], [-3.62, 5.23, 9.36], [0.63, 7.02, 9.64], [-0.92, 5.63, 10.07], [2.69, 7.33, 10.22], [0.92, 9.04, 10.34], [-0.64, 7.63, 10.79], [-4.48, 3.84, 11.08], [0.01, 10.78, 11.39], [0.93, 6.5, 11.71], [2.06, 8.31, 12.02], [-1.78, 6.91, 12.46], [-0.0, 8.62, 12.58], [-6.33, 4.71, 12.7], [-4.77, 3.31, 13.14], [-3.62, 5.11, 13.45], [0.0, 6.46, 13.74], [1.77, 7.79, 14.08], [0.64, 9.58, 14.41], [-0.92, 8.19, 14.8], [-5.4, 4.28, 14.98], [-1.76, 5.99, 15.05], [-3.3, 4.61, 15.52], [0.93, 6.37, 15.78], [2.68, 7.79, 16.08], [0.88, 9.05, 16.52], [-6.06, 5.23, 16.8], [-4.45, 3.93, 17.1], [-2.66, 5.76, 17.3], [-0.89, 7.34, 17.22], [0.61, 5.88, 17.82], [1.0, 1.42, 6.53], [2.71, 2.55, 6.87], [-1.65, 9.49, 7.13], [-3.31, 5.75, 7.25], [3.6, 4.32, 7.75], [-5.4, 6.1, 7.71], [-3.6, 7.76, 7.98], [0.65, 0.72, 8.41], [1.74, 2.61, 8.79], [5.38, 3.93, 9.02], [7.19, 5.23, 9.36], [-4.78, 7.02, 9.64], [-6.33, 5.63, 10.07], [-2.71, 7.33, 10.22], [3.62, 3.43, 10.34], [2.06, 2.02, 10.79], [-1.78, 9.46, 11.08], [2.71, 5.17, 11.39], [-4.48, 6.5, 11.71], [-3.34, 8.31, 12.02], [0.93, 1.3, 12.46], [2.7, 3.01, 12.58], [4.48, 4.72, 12.68], [-2.07, 8.93, 13.14], [7.19, 5.12, 13.44], [-5.39, 6.44, 13.77], [-3.64, 7.79, 14.04], [3.34, 4.01, 14.36], [1.79, 2.58, 14.78], [5.39, 4.32, 14.95], [-7.18, 5.98, 15.05], [-0.63, 10.2, 15.51], [-4.46, 6.39, 15.81], [-2.72, 7.77, 16.0], [3.6, 3.49, 16.37], [4.72, 5.28, 16.87], [-1.83, 9.48, 17.08], [0.01, 0.14, 17.21], [1.9, 1.69, 17.2], [-3.66, 7.62, 17.49], [3.7, 7.03, 6.53], [-2.7, 2.55, 6.87], [1.05, 3.88, 7.13], [7.5, 5.75, 7.25], [-1.81, 4.32, 7.75], [5.41, 6.1, 7.71], [-0.9, 2.15, 7.98], [3.35, 6.33, 8.41], [-3.67, 2.61, 8.79], [-0.02, 3.93, 9.02], [1.78, 5.23, 9.36], [6.03, 7.02, 9.64], [4.48, 5.63, 10.07], [-0.01, 1.72, 10.22], [-1.78, 3.43, 10.34], [4.77, 7.63, 10.79], [0.92, 3.84, 11.08], [-2.7, 5.17, 11.39], [6.33, 6.5, 11.71], [-0.64, 2.7, 12.02], [3.63, 6.91, 12.46], [-2.7, 3.01, 12.58], [-0.93, 4.71, 12.7], [0.63, 3.31, 13.13], [1.77, 5.12, 13.43], [5.4, 6.45, 13.76], [-0.93, 2.18, 14.07], [-2.06, 3.97, 14.42], [-3.62, 2.58, 14.82], [-0.0, 4.23, 14.98], [3.62, 6.02, 15.05], [2.06, 4.6, 15.47], [6.31, 6.41, 15.8], [0.02, 2.14, 16.08], [-1.82, 3.46, 16.55], [-0.65, 5.24, 16.77], [0.99, 3.82, 17.12], [2.63, 5.71, 17.25], [4.37, 7.32, 17.33], [6.04, 6.07, 17.83], [-4.81, 4.7, 29.19], [1.27, 8.91, 29.47], [1.27, 10.31, 27.26], [3.3, 8.91, 27.29], [-4.81, 4.7, 25.28], [1.27, 8.91, 25.3], [1.28, 10.31, 23.27], [-4.81, 3.33, 23.31], [-4.79, 4.69, 21.25], [1.27, 8.93, 21.18], [-6.53, 4.82, 18.78], [3.24, 8.76, 19.35], [-0.76, 7.51, 29.19], [-2.78, 6.1, 29.47], [-2.78, 7.51, 27.26], [-0.76, 6.1, 27.29], [-0.75, 7.51, 25.28], [-2.78, 6.1, 25.3], [-2.79, 7.5, 23.27], [-0.76, 6.11, 23.27], [-0.76, 7.56, 21.29], [-2.8, 6.12, 21.22], [-2.71, 7.71, 19.19], [-0.94, 6.04, 19.36], [3.29, 7.51, 29.19], [1.27, 6.1, 29.47], [1.27, 7.51, 27.26], [3.3, 6.1, 27.29], [3.3, 7.51, 25.28], [1.27, 6.1, 25.3], [1.27, 7.52, 23.3], [3.29, 6.09, 23.31], [3.28, 7.54, 21.41], [1.24, 6.14, 21.32], [1.18, 7.36, 19.08], [3.3, 6.17, 19.5], [-0.76, 1.89, 29.19], [5.32, 6.1, 29.47], [5.32, 7.51, 27.26], [7.35, 6.1, 27.29], [-0.75, 1.89, 25.28], [5.33, 6.1, 25.3], [5.32, 7.5, 23.32], [7.36, 6.1, 23.31], [-0.73, 1.9, 21.37], [5.33, 6.08, 21.32], [5.44, 7.44, 19.35], [-0.68, 0.48, 19.5], [-0.76, 4.7, 29.19], [-2.78, 3.3, 29.47], [-2.78, 4.7, 27.26], [-0.76, 3.3, 27.29], [-0.75, 4.7, 25.28], [-2.78, 3.3, 25.3], [-2.78, 4.72, 23.28], [-0.75, 3.31, 23.31], [-0.77, 4.68, 21.3], [-2.76, 3.27, 21.33], [-2.83, 4.44, 19.23], [-0.72, 3.27, 19.08], [3.29, 4.7, 29.19], [1.27, 3.3, 29.47], [1.27, 4.7, 27.26], [3.3, 3.3, 27.29], [3.3, 4.7, 25.28], [1.27, 3.3, 25.3], [1.27, 4.7, 23.31], [3.3, 3.28, 23.28], [3.29, 4.67, 21.32], [1.27, 3.3, 21.31], [1.27, 4.76, 19.38], [3.19, 3.36, 18.96], [-0.76, 10.31, 29.19], [-2.78, 8.91, 29.47], [5.32, 4.7, 27.26], [-0.76, 8.91, 27.29], [-0.75, 10.31, 25.28], [-2.78, 8.91, 25.3], [5.32, 4.68, 23.3], [-0.76, 8.89, 23.31], [-0.75, 10.27, 21.36], [-2.8, 8.94, 21.23], [5.19, 4.78, 19.15], [-0.56, 9.04, 19.18], [-4.81, 7.51, 29.19], [-6.84, 6.1, 29.47], [1.27, 1.89, 27.26], [-4.81, 6.1, 27.29], [-4.81, 7.51, 25.28], [-6.83, 6.1, 25.3], [1.28, 1.89, 23.29], [-4.81, 6.11, 23.25], [-4.8, 7.52, 21.19], [-6.78, 6.06, 21.24], [1.26, 1.92, 19.34], [-4.61, 6.13, 19.11]], "relaxed_positions_A": [[-1.7, 7.03, 6.53], [0.01, 8.16, 6.87], [-4.35, 3.88, 7.13], [2.1, 5.75, 7.25], [0.89, 9.93, 7.75], [0.0, 6.1, 7.71], [1.8, 7.76, 7.98], [-2.05, 6.33, 8.41], [-0.96, 8.22, 8.79], [-5.43, 3.93, 9.02], [-3.62, 5.23, 9.36], [0.63, 7.02, 9.64], [-0.92, 5.63, 10.07], [2.69, 7.33, 10.22], [0.92, 9.04, 10.34], [-0.64, 7.63, 10.79], [-4.48, 3.84, 11.08], [0.01, 10.78, 11.39], [0.93, 6.5, 11.71], [2.06, 8.31, 12.02], [-1.78, 6.91, 12.46], [0.0, 8.62, 12.58], [-6.33, 4.71, 12.71], [-4.77, 3.32, 13.15], [-3.62, 5.11, 13.47], [0.0, 6.46, 13.75], [1.78, 7.8, 14.09], [0.64, 9.59, 14.42], [-0.92, 8.19, 14.8], [-5.4, 4.3, 14.98], [-1.75, 5.98, 15.06], [-3.3, 4.62, 15.56], [0.93, 6.39, 15.8], [2.68, 7.79, 16.1], [0.89, 9.06, 16.5], [-6.06, 5.24, 16.84], [-4.45, 3.94, 17.13], [-2.67, 5.76, 17.34], [-0.91, 7.35, 17.22], [0.63, 5.9, 17.86], [1.0, 1.42, 6.53], [2.71, 2.55, 6.87], [-1.65, 9.49, 7.13], [-3.31, 5.75, 7.25], [3.6, 4.32, 7.75], [-5.4, 6.1, 7.71], [-3.6, 7.76, 7.98], [0.65, 0.72, 8.41], [1.74, 2.61, 8.79], [5.38, 3.93, 9.02], [7.19, 5.23, 9.36], [-4.78, 7.02, 9.64], [-6.33, 5.63, 10.07], [-2.71, 7.33, 10.22], [3.62, 3.43, 10.34], [2.06, 2.02, 10.79], [-1.78, 9.46, 11.08], [2.71, 5.17, 11.39], [-4.48, 6.5, 11.71], [-3.34, 8.31, 12.02], [0.93, 1.3, 12.46], [2.7, 3.01, 12.58], [4.48, 4.72, 12.69], [-2.07, 8.93, 13.14], [7.2, 5.11, 13.46], [-5.39, 6.45, 13.77], [-3.63, 7.8, 14.05], [3.34, 4.01, 14.37], [1.78, 2.59, 14.79], [5.4, 4.33, 14.96], [-7.17, 5.99, 15.06], [-0.61, 10.21, 15.54], [-4.47, 6.42, 15.84], [-2.72, 7.78, 16.02], [3.62, 3.51, 16.37], [4.73, 5.3, 16.91], [-1.83, 9.5, 17.09], [0.01, 0.14, 17.27], [1.9, 1.69, 17.19], [-3.63, 7.66, 17.52], [3.7, 7.03, 6.53], [-2.7, 2.55, 6.87], [1.05, 3.88, 7.13], [7.5, 5.75, 7.25], [-1.81, 4.32, 7.75], [5.41, 6.1, 7.71], [-0.9, 2.15, 7.98], [3.35, 6.33, 8.41], [-3.67, 2.61, 8.79], [-0.02, 3.93, 9.02], [1.78, 5.23, 9.36], [6.03, 7.02, 9.64], [4.48, 5.63, 10.07], [-0.01, 1.72, 10.22], [-1.78, 3.43, 10.34], [4.77, 7.63, 10.79], [0.92, 3.84, 11.08], [-2.7, 5.17, 11.39], [6.33, 6.5, 11.71], [-0.64, 2.7, 12.02], [3.63, 6.91, 12.46], [-2.7, 3.01, 12.58], [-0.93, 4.71, 12.71], [0.63, 3.32, 13.14], [1.77, 5.12, 13.44], [5.41, 6.46, 13.77], [-0.92, 2.19, 14.09], [-2.06, 3.97, 14.44], [-3.63, 2.59, 14.83], [-0.0, 4.28, 14.97], [3.64, 6.01, 15.05], [2.07, 4.62, 15.49], [6.32, 6.41, 15.82], [0.01, 2.13, 16.12], [-1.78, 3.47, 16.54], [-0.65, 5.25, 16.83], [0.95, 3.84, 17.13], [2.64, 5.73, 17.27], [4.38, 7.33, 17.36], [6.07, 6.1, 17.87], [-4.81, 4.72, 29.24], [1.27, 8.93, 29.52], [1.27, 10.33, 27.32], [3.3, 8.93, 27.35], [-4.8, 4.72, 25.33], [1.28, 8.93, 25.36], [1.29, 10.33, 23.31], [-4.8, 3.35, 23.35], [-4.79, 4.71, 21.29], [1.28, 8.95, 21.19], [-6.51, 4.83, 18.82], [3.25, 8.75, 19.36], [-0.75, 7.53, 29.24], [-2.78, 6.13, 29.52], [-2.78, 7.53, 27.32], [-0.75, 6.13, 27.35], [-0.75, 7.53, 25.33], [-2.77, 6.13, 25.36], [-2.78, 7.52, 23.31], [-0.75, 6.14, 23.31], [-0.75, 7.58, 21.32], [-2.79, 6.14, 21.25], [-2.69, 7.73, 19.23], [-0.94, 6.07, 19.39], [3.3, 7.53, 29.24], [1.27, 6.13, 29.52], [1.27, 7.53, 27.32], [3.3, 6.13, 27.35], [3.31, 7.53, 25.33], [1.28, 6.13, 25.36], [1.28, 7.54, 23.33], [3.3, 6.11, 23.36], [3.3, 7.56, 21.45], [1.24, 6.17, 21.33], [1.16, 7.37, 19.1], [3.3, 6.19, 19.53], [-0.75, 1.92, 29.24], [5.33, 6.13, 29.52], [5.33, 7.53, 27.32], [7.36, 6.13, 27.35], [-0.75, 1.92, 25.33], [5.33, 6.13, 25.36], [5.33, 7.53, 23.36], [7.37, 6.12, 23.35], [-0.72, 1.93, 21.4], [5.35, 6.1, 21.36], [5.43, 7.48, 19.41], [-0.67, 0.5, 19.54], [-0.75, 4.72, 29.24], [-2.78, 3.32, 29.52], [-2.78, 4.72, 27.32], [-0.75, 3.32, 27.35], [-0.75, 4.72, 25.33], [-2.77, 3.32, 25.36], [-2.77, 4.75, 23.33], [-0.75, 3.33, 23.35], [-0.76, 4.7, 21.33], [-2.75, 3.3, 21.37], [-2.85, 4.47, 19.26], [-0.73, 3.31, 19.07], [3.3, 4.72, 29.24], [1.27, 3.32, 29.52], [1.27, 4.72, 27.32], [3.3, 3.32, 27.35], [3.31, 4.72, 25.33], [1.28, 3.32, 25.36], [1.27, 4.72, 23.34], [3.31, 3.3, 23.33], [3.29, 4.7, 21.37], [1.28, 3.32, 21.33], [1.28, 4.76, 19.41], [3.21, 3.38, 18.96], [-0.75, 10.33, 29.24], [-2.78, 8.93, 29.52], [5.33, 4.72, 27.32], [-0.75, 8.93, 27.35], [-0.75, 10.33, 25.33], [-2.77, 8.93, 25.36], [5.32, 4.7, 23.36], [-0.75, 8.92, 23.35], [-0.74, 10.29, 21.42], [-2.78, 8.97, 21.26], [5.2, 4.82, 19.22], [-0.56, 9.07, 19.18], [-4.81, 7.53, 29.24], [-6.83, 6.13, 29.52], [1.27, 1.92, 27.32], [-4.8, 6.13, 27.35], [-4.8, 7.53, 25.33], [-6.83, 6.13, 25.36], [1.29, 1.91, 23.33], [-4.8, 6.13, 23.3], [-4.79, 7.55, 21.25], [-6.78, 6.08, 21.26], [1.27, 1.96, 19.34], [-4.63, 6.17, 19.16]], "largest_force_eV_per_A": 0.022}, "notes_on_the_results": {"warnings": ["The joined cell has rearranged, moving an atom of B in Cr₅B₃ by 2.1 Å, and another search could end elsewhere.", "The crystals have begun to react or mix, and the values include that. These atoms have lost at least half of their shortest bonds to their own crystal, and are bonded to the other: 1 B of Cr₅B₃ (from B to Co).", "Alone, the slab of Cr₅B₃ has rearranged, moving an atom of B by 2.2 Å, much as in the joined cell. Its bare levels are that slab's, and the work is measured against it."]}, "run_times": ["structure search with the learned potential PET-MAD and D3 (216 atoms): 603 s on 16 vCPUs (AMD EPYC).", "r²SCAN+rVV10 relaxation of a slab in our DFT code, 7 runs (96 to 216 atoms): 123 to 778 s each on 16 vCPUs (Intel Xeon).", "r²SCAN+rVV10 single point of a slab in our DFT code, 7 runs (96 to 216 atoms): 197 to 1,411 s each on 16 vCPUs (Intel Xeon)."]}